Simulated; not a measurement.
{"formula": "CaCrF6", "space_group": "Fm-3m", "property": "refractive index and optical absorption", "method": {"name": "r²SCAN+U by independent particles, moved to HSE06's gap, without excitons, local fields, phonons or spin–orbit coupling", "program": "dft", "known_error": "We have no test on magnets, and in our tests on 54 other crystals with direct gaps over 1.2 eV, it missed the refractive index measured below the gap by 3% on average."}, "notes": ["The onsets share the error of HSE06's gap. In our tests on 44 magnetic insulators of 3d metals, HSE06 missed the measured gap, mostly an edge of absorption, by 0.7 eV on average, and was usually too wide.", "The remaining notes are on the crystal's structure and ground state.", "In our tests on five chlorides and bromides, the gap in r²SCAN with a U was up to 1.5 eV too narrow. We have tested no fluoride, whose gap may be several eV too narrow.", "r²SCAN+U can choose the wrong magnetic order, or give one to a crystal that really has none."], "caution": "Some of these results are doubtful; see the notes after them.", "values": {"refractive_index_at_long_wavelengths": 1.47, "electronic_permittivity": 2.15, "refractive_index_at_589_nm": 1.49, "abbe_number": 29, "onset_of_direct_absorption_at_1_per_μm_eV": 3.33, "onset_above_band_gap_eV": 0.17, "onset_of_direct_absorption_at_10_per_μm_eV": 5.35, "direct_absorption_at_589_nm_per_μm": 0, "efficiency_of_an_ideal_solar_cell_0.5_μm_thick_by_direct_absorption_percent": 0.9}, "structure": {"cell": {"a": 8.139}, "sites": [["Ca", "4a", 0, 0, 0], ["Cr", "4b", 0.5, 0.5, 0.5], ["F", "24e", 0.276, 0, 0]], "relaxed_in": "r²SCAN+U (U = 1 eV on Cr)", "starting_structure": "a calculated one from the Alexandria database"}, "ground_state": {"method": "r²SCAN+U", "program": "dft", "energy_above_hull_meV_per_atom": 9, "magnetic_order": "ferromagnetic", "kind_of_order_is_decided_in_this_method": false}, "notes_on_the_results": {"notes": ["Every transition is moved up by 2.09 eV, which makes the least direct gap 3.31 eV, as in HSE06. The band gap in HSE06 is 3.16 eV, and without phonons nothing is absorbed between the two.", "The transition across r²SCAN+U's least direct gap, at X, is forbidden or nearly so: its Kane energy 2|p|²/m is under 0.01 eV. No transition at that point up to 3.0 eV higher has a mean Kane energy of 1 eV.", "The polarisations' onsets lie close together: their spread, from where one reaches 1 per μm to where all do, is 0.01 eV.", "Up to 10 eV, the mean ε₂, smoothed by 0.1 eV, has 5 peaks, of which the lowest in energy and the most prominent are 0.29 at 3.4 eV, 2.0 at 5.5 eV, 1.5 at 7.0 eV and 3.1 at 8.3 eV.", "Sunlight (AM1.5G) offers 1.2 mA/cm² above the band gap of 3.16 eV, of which a film 500 nm thick on a mirror, with no reflection at its front, absorbs 0.3 by direct transitions. With only the radiative loss of a perfect absorber with that gap, a film's efficiency would be 0.9%. That is as uncertain as the absorption near the edge.", "The shift exceeds the gap that it corrects, so the strength of the absorption near the edge is uncertain. Where that absorption is strong, the index is uncertain too, even at long wavelengths. In a magnet one shift for all transitions is crude, and those within an ion's own shell, which colour many such crystals, are missing. Its magnetic order, with its orbitals, has less symmetry than the given structure, and so adds to any difference between polarisations. Domains, or warmth, would average that part out.", "The order of its spins splits polarisations that the given structure makes alike, so the spread of the onsets is unsure, and the birefringence may owe something to that order.", "The remaining notes are on the crystal's structure and ground state.", "The crystal lies 9 meV per atom above another structure of this formula, a measured one (COD 1525280) in space group R-3.", "The magnetic order is undecided, since the lowest states are too close to rank with confidence.", "The gap depends on the order: in r²SCAN+U and on the same k-points, another state, with opposed spins and no net moment, has a gap that is 0.12 eV wider."]}, "run_times": {"this_property": ["HSE06 single point (8 atoms, 4×4×4 k-mesh, spin-polarised): 13 s on 16 vCPUs (AMD EPYC).", "r²SCAN+U single point with independent-particle optics (8 atoms, 432 k-points, 72 bands, k·p interpolation between the k-points, spin-polarised): 52 s on 4 vCPUs (AMD EPYC).", "r²SCAN+U single point with independent-particle optics (8 atoms, 432 k-points, 1 k-point for the optics, 22 empty bands, spin-polarised): 34 s on 4 vCPUs (AMD EPYC).", "Together these used 9.2 vCPU-minutes."]}}